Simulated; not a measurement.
{"formula": "CaPdF4", "space_group": "P2_1/c", "property": "orbital make-up of the electronic states", "method": {"name": "r²SCAN, with Löwdin's projections of the states", "program": "our DFT code", "known_error": "In our tests on 61 crystals, our DFT code and VASP agreed within 0.05 eV on a centre and 1 point on a share nine times in ten, but another choice of orbitals often changes a share by 10 to 60% of itself, and typically moves a centre by 0.1 eV, or by 0.3 for an early metal's d and 0.7 for a metal's p."}, "notes": ["Our DFT code projects the states on free atoms' orbitals, made orthogonal by Löwdin's method, and our own script averages over energy, so counts and shares are approximate.", "A shell's centre is the mean energy of the middle 80% of its filled states, over all its element's atoms, and its marks are the means around their 10% and 90% points. Its count includes its share of the bonds, so a formally empty shell has one too.", "What a shell has below the lowest energy that is counted, as in the 2s bands of N, O and F, is left out, so its count can be short.", "Energies are from the valence-band top, and states are counted down to −12 eV. A shell may have gaps between its marks, so its centre is a mean and needn't be a level. Weight in a distant band can pull a mark far out, and the centre too.", "The shares of the highest filled and the lowest empty state are means over any states that are degenerate with them. Those within 0.3 eV can differ, since a flatter band nearby can outweigh that state.", "The rest of the states lies in shells that aren't named, such as most elements' outer s, or in no orbital, as between the atoms. Most metals' empty p shells aren't projected on, so their neighbours' counts and shares take in part of that weight.", "The empty d shell of Ca is projected on for the shares, and not for the counts.", "The d shell of Ca is wide enough to take in part of the neighbours' states, so its weight in the filled states can be too high.", "The remaining notes are on the crystal's structure and ground state.", "r²SCAN can choose the wrong magnetic order, or give one to a crystal that really has none."], "caution": "The crystal's structure or ground state is in some doubt; see the notes after the results.", "values": {"filled_shells": {"Pd 4d": {"electrons_per_atom": 8.3, "centre_eV": -1.62, "lower_mark_eV": -5.0, "upper_mark_eV": -0.3}, "F 2p": {"electrons_per_atom": 5.7, "centre_eV": -3.7, "lower_mark_eV": -5.0, "upper_mark_eV": -2.1}}, "shares_within_0.3_eV_of_the_valence_band_top_percent": {"Pd 4d": 61, "F 2p": 35, "Ca 3d": 1, "the rest": 3}, "shares_within_0.3_eV_of_the_conduction_band_bottom_percent": {"Pd 4d": 76, "F 2p": 20, "Ca 3d": 1, "the rest": 3}, "shares_of_the_highest_filled_state_percent": {"Pd 4d": 59, "F 2p": 39, "the rest": 3}, "shares_of_the_lowest_empty_state_percent": {"Pd 4d": 78, "F 2p": 17, "Ca 3d": 1, "the rest": 4}}, "structure": {"cell": {"a": 5.403, "b": 5.481, "c": 5.494, "beta": 92.23}, "sites": [["Ca", "2a", 0, 0, 0], ["Pd", "2d", 0.5, 0, 0.5], ["F", "4e", 0.1683, 0.1639, 0.3461], ["F", "4e", 0.3308, 0.6839, 0.3079]], "relaxed_in": "r²SCAN", "starting_structure": "a calculated one from the Alexandria database"}, "ground_state": {"method": "r²SCAN", "program": "our DFT code", "energy_above_hull_meV_per_atom": 37, "magnetic_order": "antiferromagnetic"}, "notes_on_the_results": {"notes": ["The remaining notes are on the crystal's structure and ground state.", "Another structure of this formula, one from the Materials Project in space group I4/mcm, lies 29 meV per atom below the crystal.", "Without a U, the gap in r²SCAN of a compound with moments on an open d shell can be several times too narrow."]}, "run_times": {"this_property": ["Our DFT code, r²SCAN single point with density of states, 2 runs (12 atoms, 5×5×5 k-mesh, 1,100-point k-mesh for the density of states, spin-polarised): 63 s to 2.1 min each on 16 vCPUs (AMD EPYC).", "Of these, the runs added for the analysis of the shells (methods run: r²SCAN) used 17 vCPU-minutes.", "Of these, the runs added for the analysis of the band edges (methods run: r²SCAN) used 34 vCPU-minutes.", "A calculation may also rest on runs that weren't added for it."]}}